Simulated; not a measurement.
{"formula": "MoFeSi", "space_group": "F-43m", "property": "Bader charges", "method": {"name": "r²SCAN, with Bader's analysis of the density", "program": "our DFT code", "known_error": "In our tests on over 100 crystals, our DFT code's and VASP's mean charges of an element differed by 0.01 e in the median, and by about 0.3 e at most, in perchlorates, where our DFT code's match a calculation with all the electrons."}, "notes": ["A Bader charge is not an oxidation state: in a salt it's usually smaller, and in an alloy it also counts how the atoms share the space.", "Our own script averages the atoms' charges, and gives any maximum of the density on a bond between two like atoms of a non-metal or metalloid to those atoms.", "Electrons between the atoms, as in an electride, count as an atom's unless the density has a maximum there.", "The remaining notes are on the crystal's structure and ground state.", "r²SCAN puts the magnetic metals Cr, Fe and Co too low in energy beside many of their compounds, so one that has been made can seem unstable, most of all where that element is among its competing phases."], "caution": "The crystal's structure or ground state is in some doubt; see the notes after the results.", "values": {"mean_charges_e": {"Mo": 0.76, "Fe": -0.65, "Si": -0.11}, "mean_basin_volumes_Å3": {"Mo": 14.4, "Fe": 12.6, "Si": 14.7}}, "structure": {"cell": {"a": 5.502}, "sites": [["Mo", "4a", 0, 0, 0], ["Fe", "4c", 0.25, 0.25, 0.25], ["Si", "4b", 0.5, 0.5, 0.5]], "relaxed_in": "r²SCAN", "starting_structure": "a calculated one from the Open Quantum Materials Database"}, "ground_state": {"method": "r²SCAN", "program": "our DFT code", "energy_above_hull_meV_per_atom": 110, "magnetic_order": "none"}, "notes_on_the_results": {"notes": ["The remaining notes are on the crystal's structure and ground state.", "The crystal lies 110 meV per atom above another structure of this formula, one from our own calculations in space group Cmcm.", "The ground state's bands, in r²SCAN, touch or overlap only slightly, and that functional can close a real gap."]}, "run_times": {"this_property": ["Our DFT code, r²SCAN single point with Bader charges (3 atoms, 17×17×17 k-mesh): 13 s on 4 vCPUs (AMD EPYC)."]}}